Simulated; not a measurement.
{"formula": "BaCu9Si4", "space_group": "I4/mcm", "property": "orbital make-up of the electronic states", "method": {"name": "r²SCAN, with Löwdin's projections of the states", "program": "our DFT code", "known_error": "In our tests on 61 crystals, our DFT code and VASP agreed within 0.05 eV on a centre and 1 point on a share nine times in ten, but another choice of orbitals often changes a share by 10 to 60% of itself, and typically moves a centre by 0.1 eV, or by 0.3 for an early metal's d and 0.7 for a metal's p."}, "notes": ["Our DFT code projects the states on free atoms' orbitals, made orthogonal by Löwdin's method, and our own script averages over energy, so counts and shares are approximate.", "A shell's centre is the mean energy of the middle 80% of its filled states, over all its element's atoms, and its marks are the means around their 10% and 90% points. Its count includes its share of the bonds, so a formally empty shell has one too.", "Energies are from the Fermi level, and states are counted down to −12 eV, or −17 for Ba 5p and Si 3p. A shell may have gaps between its marks, so its centre is a mean and needn't be a level. Weight in a distant band can pull a mark far out, and the centre too.", "Densities of states are of both spins, and are converged to about 5%, except beside narrow peaks and in dips. Those at the Fermi level are averaged over about 0.1 eV, so beside a steep edge they take in its tail.", "The rest of the states lies in shells that aren't named, such as most elements' outer s, or in no orbital, as between the atoms. Most metals' empty p shells aren't projected on, so their neighbours' counts and shares take in part of that weight.", "The empty d shell of Ba is projected on for the shares, and not for the counts.", "The d shell of Ba is wide enough to take in part of the neighbours' states, so its weight at the Fermi level can be too high.", "These states are calculated without spin–orbit coupling, which would split Ba 5p."], "structure": {"cell": {"a": 8.157, "c": 11.643}, "sites": [["Ba", "4a", 0, 0, 0.25], ["Cu", "4d", 0, 0.5, 0], ["Cu", "16k", 0.0641, 0.2056, 0], ["Cu", "16l", 0.1215, 0.6215, 0.3184], ["Si", "16l", 0.1754, 0.6754, 0.1146]], "relaxed_in": "r²SCAN", "starting_structure": "a measured one from the Crystallography Open Database"}, "values": {"filled_shells": {"Ba 5p": {"electrons_per_atom": 6.0, "centre_eV": -13.03, "lower_mark_eV": -13.3, "upper_mark_eV": -10.4}, "Cu 3d": {"electrons_per_atom": 9.7, "centre_eV": -3.6, "lower_mark_eV": -5.0, "upper_mark_eV": -2.4}, "Si 3p": {"electrons_per_atom": 3.5, "centre_eV": -3.98, "lower_mark_eV": -7.9, "upper_mark_eV": -0.8}}, "states_at_the_fermi_level_per_eV_per_atom": 0.16, "mean_states_per_eV_per_atom_in_ranges_from_the_fermi_level": {"−1.5 to 0 eV": 0.39, "−0.3 to 0 eV": 0.18, "0 to 0.3 eV": 0.17, "0 to 1.5 eV": 0.22}, "shares_at_the_fermi_level_percent": {"Si 3p": 35, "Cu 3d": 22, "Ba 5d": 14, "the rest": 29}, "states_at_the_fermi_level_per_eV_per_atom_of_its_element": {"Ba 5d": 0.31, "Cu 3d": 0.054, "Si 3p": 0.2}}, "ground_state": {"method": "r²SCAN", "program": "our DFT code", "energy_above_hull_meV_per_atom": 0, "magnetic_order": "none"}, "notes_on_the_results": {"notes": ["Within 1.5 eV of the Fermi level the density of states, per eV and atom and averaged over about 0.1 eV, is highest (0.65) at −1.25 eV. Within 1.5 eV of the Fermi level it is lowest (0.16) at +0.05 eV."]}, "run_times": {"this_property": ["Our DFT code, r²SCAN single point with density of states, 2 runs (28 atoms, 6×6×6 k-mesh, 11×11×11 k-mesh for the density of states): 78 to 89 s each on 16 vCPUs (AMD EPYC).", "Of these, the runs added for the analysis of the shells (methods run: r²SCAN) used 21 vCPU-minutes.", "Of these, the runs added for the analysis of the Fermi level (methods run: r²SCAN) used 24 vCPU-minutes.", "A calculation may also rest on runs that weren't added for it."]}}